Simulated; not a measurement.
{"formula": "NpSi", "space_group": "Pnma", "property": "magnetic ground state among collinear orders", "method": {"name": "r²SCAN", "program": "dft", "known_error": "On compounds of Ce, Yb and the actinides in our tests, it told rightly whether a magnet has a net moment or is an antiferromagnet in 29 of 41, and gave moments to 30 of 43 that have no magnetic order."}, "notes": ["The moments are spins alone, and a site's is that within a sphere whose radius is about 0.4 of its atom's shortest bond.", "The values with spin–orbit coupling rest on a further run, with no atom moved and the spins started along c. All the others leave it out. A small change in an actinide's spin doesn't show that the coupling matters little.", "The polarisation is averaged over about 0.1 eV.", "A partly filled 5f shell has several states in r²SCAN, and a calculation can end in one that is up to 0.1 eV per atom above the lowest, with another gap and another ranking of the magnetic orders. In our tests, r²SCAN's volumes for metals with moments on uranium, plutonium or americium ran from 6% too small to 15% too large.", "The moments on neptunium are the spins alone, without the orbital moment, which opposes the spin and is usually as large or larger. The real moments on neptunium, and their order, may be quite different, and in many such metals they vanish.", "DFT can miss strong correlation in the 5f bands of neptunium, so the real states at the Fermi level may be quite different.", "r²SCAN can give a metal moments that are too large, or that the real one lacks, and can choose the wrong order."], "caution": "Some of these results are doubtful; see the notes after them.", "structure": {"cell": {"a": 8.048, "b": 3.882, "c": 5.787}, "sites": [["Np", "4c", 0.1772, 0.25, 0.1073], ["Si", "4c", 0.0334, 0.25, 0.6189]], "relaxed_in": "r²SCAN", "starting_structure": "a measured one from the Crystallography Open Database"}, "values": {"magnetic_order": "ferromagnetic", "kind_of_order_is_decided_in_this_method": false, "net_moment_μB_per_formula_unit": 4.66, "magnetisation_T": 1.2, "site_moments_μB": {"Np": 3.86, "Si": -0.04}, "spin_polarisation_at_fermi_level_percent": 4, "with_spin_orbit": {"sizes_of_spin_moments_μB": {"Np": 3.67}, "net_spin_moment_μB_per_formula_unit": 4.44}, "without_it_on_the_same_k_points": {"sizes_of_spin_moments_μB": {"Np": 3.86}, "net_spin_moment_μB_per_formula_unit": 4.66}, "list_of_orders_from_another_structure_or_filling": [{"order": "spins opposed in half of the Np–Np pairs at 3.66 Å, all at 4.37 Å and half at 5.78 Å", "energy_meV_per_magnetic_atom": -40}, {"order": "spins opposed in half of the Np–Np pairs at 3.66 Å, none at 4.37 Å and none at 5.78 Å", "energy_meV_per_magnetic_atom": -36}, {"order": "spins opposed in half of the Np–Np pairs at 3.66 Å, half at 4.37 Å and 1/4 at 5.78 Å", "energy_meV_per_magnetic_atom": -23}, {"order": "spins opposed in half of the Np–Np pairs at 3.66 Å, half at 4.37 Å and 3/4 at 5.78 Å", "energy_meV_per_magnetic_atom": -6.9}, {"order": "parallel spins", "energy_meV_per_magnetic_atom": 0}, {"order": "spins opposed in all of the Np–Np pairs at 3.66 Å, none at 4.37 Å and none at 5.78 Å", "energy_meV_per_magnetic_atom": 29}]}, "ground_state": {"method": "r²SCAN", "program": "dft", "energy_above_hull_meV_per_atom": 0}, "notes_on_the_results": {"notes": ["By their coarse meshes of k-points, the list's energies can be several meV off.", "Its volume ends 7% larger than in the measured structure from which it began, which is beyond the usual error.", "The magnetic order is undecided, since an order that lay near or below parallel spins in rougher runs has no final run on this structure. The values are for the lowest that has one.", "This is the lowest state found from 13 collinear starts. The list's distances and energies, per Np, are from rougher runs with fewer k-points, on the structure to which parallel spins first relaxed. With the two compared states relaxed and with the full k-points, the best other state (spins opposed in half of the pairs at 3.66 Å, none at 4.37 Å and none at 5.78 Å) lies 55 meV per Np higher. The list leaves out further states, from −17.6 up.", "Parallel spins gain 106 meV per Np by a distortion that changes the crystal's symmetry, to which an opposed order led. Much of that gain may come from another filling of the f orbitals, and not from the atoms' moves.", "Another order, which lay 40 meV per Np below parallel spins in the rougher runs, has no final run on this state's structure. So their lead may be smaller.", "The list is from before parallel spins gained 106 meV per Np, so its differences hold much of that gain, and aren't couplings of the spins."]}}